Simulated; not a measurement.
{"formula": "Ni2PdPt", "space_group": "P4/mmm", "property": "electric field gradients and quadrupole couplings", "method": {"name": "r²SCAN", "program": "our DFT code", "known_error": "These runs use our DFT code's usual PAW data, as the ground state did."}, "notes": ["The gradients are for atoms at rest. Vzz is the tensor's principal value of largest size. A coupling is the size of eQVzz/h, for the isotope's tabulated quadrupole moment Q (Stone, IAEA, INDC(NDS)-0833, 2021).", "Spin–orbit coupling is left out, which can move the gradients at and beside Pt. In our tests it moved some heavy elements' by next to nothing, and Bi's in Bi₂Se₃ by over half.", "We haven't compared a gradient at Pt with measurement, so the known error doesn't cover it.", "The gradients are those of the magnetic state, whose order, uneven filling of the orbitals or slight distortion can give a site a gradient or an asymmetry that the structure's symmetry forbids. Where it makes a site's atoms differ, the largest is given. An NQR line leaves out the hyperfine field of that order, which would split it.", "The remaining notes are on the crystal's structure and ground state.", "r²SCAN can give a metal moments that are too large, or that the real one lacks, and can choose the wrong order."], "caution": "Some of these results are doubtful; see the notes after them.", "values": {"sites": {"Ni": {"Vzz_1e21_V_per_m2": 3.47, "asymmetry": 0.56, "isotope": "61Ni", "quadrupole_coupling_size_MHz": 13.6, "highest_NQR_line_MHz": 7.14}, "Pd": {"Vzz_1e21_V_per_m2": 2.09, "asymmetry": 0.0, "isotope": "105Pd", "quadrupole_coupling_size_MHz": 33.4, "highest_NQR_line_MHz": 10.0}, "Pt": {"Vzz_1e21_V_per_m2": 3.02, "asymmetry": 0.0, "Vzz_axis": "along c"}}}, "structure": {"cell": {"a": 3.826, "c": 3.553}, "sites": [["Ni", "2e", 0, 0.5, 0.5], ["Pd", "1a", 0, 0, 0], ["Pt", "1c", 0.5, 0.5, 0]], "relaxed_in": "r²SCAN", "starting_structure": "a calculated one from the Alexandria database"}, "ground_state": {"method": "r²SCAN", "program": "our DFT code", "energy_above_hull_meV_per_atom": 31, "magnetic_order": "ferromagnetic"}, "notes_on_the_results": {"notes": ["By Löwdin's projections in our DFT code, Pt's d orbitals hold 9.07 electrons, and dxy + dx²−y² − (dxz + dyz)/2 − dz² is −0.05, with z along the axis of Vzz. These counts move charge from anions to cations, so they compare only between sites with like neighbours, and to about 0.03 electron. A positive imbalance makes Vzz more positive, but uneven p orbitals, which aren't counted, often outweigh it.", "The gradient at Pd and Pt is what is left of large parts that cancel. In our repeats of gradients over 0.3 × 10²¹ V/m² that passed our other checks, our DFT code's and VASP's sizes differed by over a quarter at 3 of 36 sites of Pd.", "The gradient at Ni is less sure than the known error says. In our repeats of gradients over 0.3 × 10²¹ V/m² that passed our other checks, our DFT code's and VASP's sizes differed by over a quarter at 17 of 48 sites of Ni, against 4% of the sites of most other elements.", "At Ni and Pd, a coarser mesh of k-points may change the gradient by up to a quarter, or by 0.04 × 10²¹ V/m² where it is small."]}, "run_times": {"this_property": ["Our DFT code, r²SCAN single point with electric field gradients (4 atoms, 18,900 k-points, spin-polarised): 92 s on 16 vCPUs (Intel Xeon).", "Our DFT code, r²SCAN single point with electric field gradients on a coarser k-mesh as a check (4 atoms, 7,200 k-points, spin-polarised): 1.8 min on 4 vCPUs (Intel Xeon).", "Our DFT code, r²SCAN single point (4 atoms, 4,056 k-points, spin-polarised): 52 s on 4 vCPUs (AMD EPYC).", "Together these used 35 vCPU-minutes."]}}